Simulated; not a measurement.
{"formula": "RbLi2As", "space_group": "Pmmn", "property": "band gap", "method": {"name": "HSE06, without phonons or spin–orbit coupling, but for the values that name the coupling", "program": "dft", "known_error": "In our tests on 150 semiconductors to which it gave 1 to 4 eV, HSE06 missed the measured gap by 0.3 eV on average, and was up to about 1 eV too narrow in ionic ones."}, "structure": {"origin_choice": 2, "cell": {"a": 4.452, "b": 6.875, "c": 6.432}, "sites": [["Rb", "2a", 0.25, 0.25, 0.0981], ["Li", "4e", 0.25, 0.0601, 0.5875], ["As", "2b", 0.25, 0.75, 0.3567]], "relaxed_in": "r²SCAN+rVV10", "starting_structure": "a calculated one, made by putting other elements into a structure from the Materials Project or the Crystallography Open Database and relaxing it with the learned potential PET-OMat"}, "values": {"band_gap_eV": 1.31, "gap_type": "direct", "valence_top_at": "Γ", "conduction_bottom_at": "Γ", "least_direct_gap_eV": 1.31, "band_gap_with_spin_orbit_eV": 1.3}, "ground_state": {"method": "r²SCAN+rVV10", "program": "dft", "energy_above_hull_meV_per_atom": 0, "band_gap_eV": 1.05, "magnetic_order": "none"}, "notes_on_the_results": {"notes": ["The gap with spin–orbit coupling is HSE06's, less the 0.01 eV that the coupling takes from the gap in r²SCAN on this structure."]}, "run_times": {"this_property": ["HSE06 single point with band energies (8 atoms, 72 k-points, bands at 1 k-point): 12 s on 16 vCPUs (Intel Xeon).", "r²SCAN single point, 2 runs (8 atoms): 7 s (48 k-points) and 11 s (192 k-points) on 4 vCPUs (Intel Xeon).", "r²SCAN single point with band energies, 2 runs (8 atoms, 48 k-points): 6 s (bands at 4 k-points) and 13 s (bands at 87 k-points) on 4 vCPUs (Intel Xeon).", "r²SCAN+SOC single point with band energies (8 atoms, 48 k-points, with a search for the band edges over many further k-points): 9 s on 16 vCPUs (Intel Xeon).", "Together these used 8.1 vCPU-minutes.", "Of these, the runs added for a study of the band edges with spin–orbit coupling (methods run: r²SCAN, r²SCAN+SOC) used 4.9 vCPU-minutes.", "A calculation may also rest on runs that weren't added for it."]}}